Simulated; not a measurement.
{"formula": "Nb6C5O", "space_group": "C2/m", "property": "optical response and colour of a metal", "method": {"name": "r²SCAN", "program": "dft", "known_error": "In our tests on 21 metals, its reflectance near 633 nm missed the measured one by 4 percentage points in the median, but by 19 to 28 in copper, TiN and AuAl₂, and in an earlier test by 38 in VN."}, "notes": ["The spectrum is that of independent particles, without local fields or spin–orbit coupling. The free electrons' damping isn't calculated, but taken as 0.1 eV. The transitions between bands are smeared by 0.1 eV, and their lifetimes, which would smooth peaks and dips, are left out.", "A reflectance is a flat surface's at normal incidence, and the colour is that of its mirror reflection in daylight. They and ε are means over polarisations. The film is free-standing and has that mean ε, and the sunlight is AM1.5G. The sphere is far smaller than the wavelength, and a value for a range is a mean over photon energy.", "The lowest plasmon is taken as the first energy at which ε₁ rises through zero with an ε₂ under 2, or under 5 if that zero is sharp. The strongest peak of energy loss can lie far higher. Over 8 eV ε₁ often grazes zero, so the plasmon can be many eV wide, and another zero could have counted. Its energy hasn't been tested against measurement."], "values": {"unscreened_plasma_energy_of_free_electrons_eV": 4.47, "least_unscreened_plasma_energy_over_polarisations_eV": 3.83, "polarisation_of_plasmon_and_onset": "in the direction in which the crystal conducts best", "lowest_plasmon_eV": 22.93, "interband_onset_eV": null, "reflectance_percent": {"450 nm": 45, "550 nm": 59, "633 nm": 64, "650 nm": 64}, "permittivity_at_633_nm": {"ε1": -9.4, "ε2": 19}, "interband_ε2": {"0.5 eV": 98, "0.75 eV": 60, "1 eV": 45, "1.25 eV": 39, "1.5 eV": 29, "2 eV": 18, "3 eV": 8.6, "5 eV": 11}, "plasmonic_quality_−ε1/ε2_at_633_nm": 0.5, "colour_CIELAB": {"L*": 81, "a*": -1, "b*": 14, "C*": 14}, "sunlight_absorbed_by_an_opaque_piece_percent": 37, "daylight_through_a_10_nm_film_percent": 29, "width_of_hyperbolic_range_eV": 0.0, "absorption_of_a_small_sphere_in_water_um2_per_um3": {"400 to 700 nm": 21, "700 to 1350 nm": 4.1}, "mean_interband_ε2_from_800_to_2500_nm": 50}, "structure": {"cell": {"a": 5.504, "b": 9.553, "c": 5.491, "beta": 109.44}, "sites": [["Nb", "4i", 0.2383, 0, 0.7724], ["Nb", "8j", 0.2343, 0.178, 0.2419], ["C", "2a", 0, 0, 0], ["C", "4g", 0, 0.3371, 0], ["C", "4h", 0, 0.166, 0.5], ["O", "2d", 0, 0.5, 0.5]], "relaxed_in": "r²SCAN", "starting_structure": "a calculated one from the Alexandria database"}, "ground_state": {"method": "r²SCAN", "program": "dft", "energy_above_hull_meV_per_atom": 38, "magnetic_order": "none"}, "notes_on_the_results": {"notes": ["The free electrons' plasma energy is 4.47 eV (5.3 at 30° from a, 4.1 along b and 3.8 at 50° from c). The plasmon is given for light polarised in the direction in which the crystal conducts best. That polarisation's ε₁ first rises through zero at 3.08 eV, but with an ε₂ of 9.1 that is too damped to count as a plasmon. The lowest zero that is sharp, or has little loss, is the plasmon at 22.93 eV.", "Up to 8 eV, the mean ε₂ of the transitions between bands has a local peak of 13 at 4.6 eV. For light polarised in the direction in which the crystal conducts best, the ε₂ of the transitions between bands is already over 1 at 0.3 eV, the lowest energy that is looked at, so no onset is given. A clear window, in which it stays under 1 just above the plasmon, is looked for only where the plasmon lies under 5 eV.", "At 633 nm, depending on the polarisation, the reflectance runs from 60 to 66%, a contrast of 7 points by the unrounded values.", "Between 0.5 and 5 eV, a small sphere of it in water absorbs with its most prominent peak at 2.91 eV, where its cross-section for each volume is 31 μm² per μm³ and ε is 0.28 + 7.6i for the polarisation that absorbs most. By 5 eV that cross-section has risen further, to 38. The sphere's plasmon needs ε₁ near −3.5 and a small ε₂.", "From 6.46 eV to 6.89 eV, ε₁ is negative for one polarisation and positive for another, and that is the widest of several such stretches. But to count as hyperbolic it has to be larger in size than ε₂ in both, and no such range is 0.05 eV wide. Within that stretch it comes nearest at 6.72 eV, where ε is −0.81 + 9.9i along b and 0.89 + 10i at 34° from c."]}, "run_times": {"this_property": ["r²SCAN single point with independent-particle optics (12 atoms, 8×8×8 k-mesh, 128 bands, k·p interpolation between the k-points): 37 s on 16 vCPUs (AMD EPYC)."]}}